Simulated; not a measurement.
{"formula": "BaAcMnO4", "space_group": "I4mm", "property": "orbital make-up of the electronic states", "method": {"name": "r²SCAN+U (U = 1.7 eV on Mn), with Löwdin's projections of the states", "program": "our DFT code", "known_error": "In our tests on eleven compounds of Cr to Ni, VASP's U, which acts on other orbitals than our DFT code's, gave the d states 1 to 9 points more of the valence edge, in one made the lowest empty state another band's, and moved the d states' centre up by up to 0.4 eV and the anion's p down by up to 0.6 in the five where those were compared, while another choice of orbitals often changes a share by 10 to 60% of itself."}, "notes": ["Our DFT code projects the states on free atoms' orbitals, made orthogonal by Löwdin's method, and our own script averages over energy, so counts and shares are approximate.", "A shell's centre is the mean energy of the middle 80% of its filled states, over all its element's atoms, and its marks are the means around their 10% and 90% points. Its count includes its share of the bonds, so a formally empty shell has one too.", "What a shell has below the lowest energy that is counted, as in the 2s bands of N, O and F, is left out, so its count can be short.", "Energies are from the Fermi level, and states are counted down to −12 eV, or −17 for Ba 5p. A shell may have gaps between its marks, so its centre is a mean and needn't be a level. Weight in a distant band can pull a mark far out, and the centre too.", "The U lowers the filled states of the shell that it acts on and raises the empty ones, so these figures depend on its size.", "Densities of states are of both spins, and are converged to about 5%, except beside narrow peaks and in dips. Those at the Fermi level are averaged over about 0.1 eV, so beside a steep edge they take in its tail.", "The rest of the states lies in shells that aren't named, such as most elements' outer s, or in no orbital, as between the atoms. Most metals' empty p shells aren't projected on, so their neighbours' counts and shares take in part of that weight.", "The empty d shell of Ba is projected on for the shares, and not for the counts.", "The d shells of Ba and Ac are wide enough to take in part of the neighbours' states, so their weight in the filled states and at the Fermi level can be too high.", "The f shell of Ac is empty in the free atom, so its count is mixed in from other states, and its weight in the filled states and at the Fermi level depends much on the projection.", "These states are calculated without spin–orbit coupling, which would split Ba 5p.", "The remaining notes are on the crystal's structure and ground state.", "r²SCAN+U can choose the wrong magnetic order, or give one to a crystal that really has none."], "caution": "The crystal's structure or ground state is in some doubt; see the notes after the results.", "structure": {"cell": {"a": 3.981, "c": 13.192}, "sites": [["Ba", "2a", 0, 0, 0], ["Mn", "2a", 0, 0, 0.3595], ["Ac", "2a", 0, 0, 0.7175], ["O", "2a", 0, 0, 0.1985], ["O", "2a", 0, 0, 0.5256], ["O", "4b", 0, 0.5, 0.3499]], "relaxed_in": "r²SCAN+U (U = 1.7 eV on Mn)", "starting_structure": "a calculated one from the Alexandria database"}, "values": {"filled_shells": {"Ba 5p": {"electrons_per_atom": 5.8, "centre_eV": -12.0, "lower_mark_eV": -12.3, "upper_mark_eV": -10.5}, "Mn 3d": {"electrons_per_atom": 4.9, "centre_eV": -4.26, "lower_mark_eV": -6.1, "upper_mark_eV": -1.5}, "Ac 6d": {"electrons_per_atom": 1.1, "centre_eV": -3.78, "lower_mark_eV": -5.7, "upper_mark_eV": -2.4}, "Ac 5f": {"electrons_per_atom": 0.4, "centre_eV": -3.45, "lower_mark_eV": -5.9, "upper_mark_eV": -2.1}, "O 2p": {"electrons_per_atom": 5.0, "centre_eV": -3.38, "lower_mark_eV": -5.6, "upper_mark_eV": -2.1}}, "states_at_the_fermi_level_per_eV_per_atom": 0.13, "mean_states_per_eV_per_atom_in_ranges_from_the_fermi_level": {"−1.5 to 0 eV": 0.092, "−0.3 to 0 eV": 0.11, "0 to 0.3 eV": 0.14, "0 to 1.5 eV": 0.081}, "shares_at_the_fermi_level_percent": {"O 2p": 49, "Mn 3d": 42, "Ac 6d": 2, "Ba 5d": 1, "Ac 5f": 1, "the rest": 5}, "states_at_the_fermi_level_per_eV_per_atom_of_its_element": {"Ba 5d": 0.013, "Mn 3d": 0.37, "Ac 6d": 0.014, "Ac 5f": 0.005, "O 2p": 0.11}}, "ground_state": {"method": "r²SCAN+U", "program": "our DFT code", "energy_above_hull_meV_per_atom": 12, "magnetic_order": "ferromagnetic", "kind_of_order_is_decided_in_this_method": false}, "notes_on_the_results": {"notes": ["Within 1.5 eV of the Fermi level the density of states, per eV and atom and averaged over about 0.1 eV, is highest (0.14) at +0.15 eV. It stays above half of that from −1.38 to +0.38 eV. Within 1.5 eV of the Fermi level it is lowest (0.034) at the lower end of that range.", "The remaining notes are on the crystal's structure and ground state.", "The magnetic order is undecided, since the lowest states are too close to rank with confidence.", "The Mn ions lie on a symmetry axis and, by a rough count from the net moment, may have their d level partly filled, and no run started from a Jahn–Teller distortion that alternates from ion to ion. So r²SCAN+U could have missed a gap that needs such a distortion, or an order of the orbitals or charges.", "The electrons with a U may settle in several states, and this is the lowest that a search found in this cell.", "The crystal comes out as a metal with its U, which suits insulators: a U favours moments, and an order of charges or orbitals that would open a gap can be missed."]}, "run_times": {"this_property": ["Our DFT code, r²SCAN+U single point with density of states, 2 runs (7 atoms, 9×9×9 k-mesh, 17×17×17 k-mesh for the density of states, spin-polarised): 90 s to 2.1 min each on 16 vCPUs (Intel Xeon).", "Of these, the runs added for the analysis of the shells (methods run: r²SCAN+U) used 34 vCPU-minutes.", "Of these, the runs added for the analysis of the Fermi level (methods run: r²SCAN+U) used 24 vCPU-minutes.", "A calculation may also rest on runs that weren't added for it."]}}